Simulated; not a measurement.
{"formula": "KInS2", "space_group": "C2/c", "property": "the gap and the moments in a hybrid functional", "method": {"name": "a hybrid functional, starting from the crystal as relaxed in r²SCAN+rVV10", "program": "dft", "settings": {"hybrid": "r2SCANh"}, "run_in": "r²SCANh", "as_run": ["The DFT code calculated the crystal as relaxed in r²SCAN+rVV10, with no atom moved, in r²SCANh, which has 10% exact exchange at every range, with the rest of exchange and correlation from r²SCAN."], "in_general": "Bands and any moments are made self-consistent in the hybrid from the ground state's magnetic order, with atoms held and without spin–orbit coupling. The less a crystal screens, the more exact exchange it needs. In our tests against 125 nonmagnetic solids' measured gaps, HSE06 was mostly nearer where PBE0 gave under 5 eV, which averaged 0.5 too wide. PBE0 was nearer above. Beyond 6.5 eV both fell short. The DFT code gives the levels and the moments, and our own scripts find the band edges among them."}, "notes": ["The DFT code calculated the crystal as relaxed in r²SCAN+rVV10, with no atom moved, in r²SCANh, which has 10% exact exchange at every range, with the rest of exchange and correlation from r²SCAN."], "structure": {"cell": {"a": 10.991, "b": 10.99, "c": 14.999, "beta": 101.72}, "sites": [["K", "8f", 0.0412, 0.1966, 0.3819], ["K", "8f", 0.2089, 0.4506, 0.1195], ["In", "8f", 0.0992, 0.1827, 0.6549], ["In", "8f", 0.1497, 0.4309, 0.8479], ["S", "4e", 0, 0.4336, 0.25], ["S", "4e", 0, 0.9536, 0.25], ["S", "8f", 0.0443, 0.3146, 0.9494], ["S", "8f", 0.2008, 0.0627, 0.5522], ["S", "8f", 0.2387, 0.1959, 0.2447]], "relaxed_in": "r²SCAN+rVV10", "starting_structure": "a measured one from the Crystallography Open Database"}, "values": {"band_gap_by_r²SCANh_in_eV": 3.31}, "notes_on_the_results": {"notes": ["Band gap (r²SCANh): 3.31 eV, direct, at Γ. r²SCAN+rVV10's own gap is 2.66 eV, and direct."]}, "run_times": {"this_calculation": ["r²SCANh single point with band energies (32 atoms, 12 k-points, bands at 3 k-points): 69 s on 32 vCPUs (Intel Xeon)."]}}